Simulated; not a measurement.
{"formula": "InSnVF6", "space_group": "P1", "property": "band gap and magnetic moments under pressure", "method": {"name": "r²SCAN+U+rVV10 (U = 1 eV on V), from cells of slightly less and more volume with the shape and atoms relaxed, at 0 K", "program": "dft", "known_error": "In our tests of r²SCAN on nine mostly stiff crystals without moments, the gap's dE/d ln V was on average 1.0 eV from the measured one and its dE/dP 7 meV per GPa, though a soft crystal's error per GPa can be many times that, and those tests say nothing of a magnet's slopes."}, "notes": ["Its molecules, chains or layers are only weakly bound to one another, so the modulus, and any slope per GPa, is rough.", "The slopes leave out spin–orbit coupling, which can change them.", "The remaining notes are on the crystal's structure and ground state.", "In our tests on five chlorides and bromides, the gap in r²SCAN with a U was up to 1.5 eV too narrow. We have tested no fluoride, whose gap may be several eV too narrow.", "r²SCAN+U+rVV10 can choose the wrong magnetic order, or give one to a crystal that really has none."], "caution": "Some of these results are doubtful; see the notes after them.", "values": {"gap_slope_with_pressure_meV_per_GPa": -45.5, "gap_slope_with_log_volume_eV": 1.01, "least_direct_gap_slope_with_log_volume_eV": 0.9, "log_moment_slope_with_log_volume": 0.0, "hydrostatic_bulk_modulus_GPa": 22.2}, "structure": {"cell": {"a": 4.821, "b": 5.713, "c": 5.623, "alpha": 114.36, "beta": 88.95, "gamma": 91.22}, "sites": [["In", "1a", 0, 0, 0], ["Sn", "1a", 0.4684, 0.331, 0.6518], ["V", "1a", 0.5683, 0.6702, 0.3449], ["F", "1a", 0.2888, 0.8154, 0.2246], ["F", "1a", 0.3854, 0.7736, 0.6814], ["F", "1a", 0.3785, 0.3293, 0.2545], ["F", "1a", 0.7585, 0.0163, 0.4694], ["F", "1a", 0.7595, 0.5447, 0.016], ["F", "1a", 0.808, 0.5083, 0.514]], "relaxed_in": "r²SCAN+U+rVV10 (U = 1 eV on V)", "starting_structure": "a calculated one from the Alexandria database"}, "ground_state": {"method": "r²SCAN+U+rVV10", "program": "dft", "energy_above_hull_meV_per_atom": 80, "band_gap_eV": 1.63, "band_gap_with_spin_orbit_eV": 1.63, "magnetic_order": "ferromagnetic", "kind_of_order_is_decided_in_this_method": false}, "notes_on_the_results": {"notes": ["With 2% less and more volume (steps of 0.02 in ln V), and the shape and atoms relaxed, in the same magnetic order, the pressure changes by +0.48 and −0.41 GPa, which is a bulk modulus of 22.2 GPa. Each 1% of volume changes a by 0.74%, b by 0.15% and c by 0.13%, and the angles too.", "The r²SCAN+U+rVV10 gap changes by −21 meV when squeezed and by +19 meV when stretched, so dE/d ln V is 1.01 eV and dE/dP is −45.5 meV per GPa.", "The least direct gap changes by −19 meV when squeezed and by +17 meV when stretched, so its dE/d ln V is 0.90 eV and its dE/dP is −40.3 meV per GPa.", "The integral of the spin density's size, which is 0.24 μB per atom, changes by −0.01% when squeezed and by +0.01% when stretched, so d ln m/d ln V is 0.00. The net moment doesn't change.", "A slope of under 1 eV in the volume is within the method's error, so even its sign is unsure.", "The remaining notes are on the crystal's structure and ground state.", "The crystal's relaxation moved far from the starting structure.", "The magnetic order is undecided, since the lowest states are too close to rank with confidence.", "The gap depends on the order: in r²SCAN+U+rVV10 and on the same k-points, another state, with opposed spins and no net moment, has a gap that is 0.08 eV wider."]}, "run_times": {"this_property": ["r²SCAN+U+rVV10 relaxation in a fixed cell, 11 runs (9 atoms, 280 k-points, spin-polarised): from 21 s (1 step) to 2.0 min (6 steps) on 16 vCPUs (AMD EPYC), summing to 14 min.", "r²SCAN+U+rVV10 single point with band energies, 3 runs (9 atoms, 280 k-points, bands at 111 k-points, spin-polarised): 21 to 38 s each on 16 vCPUs (AMD EPYC), summing to 90 s.", "Together these used 4.0 vCPU-hours."]}}